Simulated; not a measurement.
{"formula": "C18H12BrNO3", "space_group": "P1", "property": "electric field gradients and quadrupole couplings", "method": {"name": "r²SCAN+rVV10", "program": "dft", "known_error": "In our tests on 74 crystals, 83 quadrupole couplings of various elements lay typically 10% from the measured ones, and within 25% four times in five, though small ones can be far off."}, "notes": ["The gradients are for atoms at rest. Vzz is the tensor's principal value of largest size. A coupling is the size of eQVzz/h, for the isotope's tabulated quadrupole moment Q (Stone, IAEA, INDC(NDS)-0833, 2021). A site's number counts its element's sites in the structure's order.", "Our tests had no ²H, and no ¹⁴N in a molecule. Where water or a CH₃, NH₃ or NH₄ group turns, a measured coupling is an average, and can be far smaller.", "The remaining notes are on the crystal's structure and ground state.", "In a crystal of molecules, the gap in r²SCAN+rVV10 was typically 35 to 45% narrower than by G₀W₀ in our tests."], "caution": "Some of these results are doubtful; see the notes after them.", "values": {"sites": {"C1": {"Vzz_1e21_V_per_m2": 2.84, "asymmetry": 0.33}, "C2": {"Vzz_1e21_V_per_m2": 3.25, "asymmetry": 0.12}, "C3": {"Vzz_1e21_V_per_m2": 3.03, "asymmetry": 0.1}, "C4": {"Vzz_1e21_V_per_m2": 3.14, "asymmetry": 0.1}, "C5": {"Vzz_1e21_V_per_m2": 3.18, "asymmetry": 0.15}, "C6": {"Vzz_1e21_V_per_m2": 3.18, "asymmetry": 0.09}, "C7": {"Vzz_1e21_V_per_m2": 3.12, "asymmetry": 0.09}, "C8": {"Vzz_1e21_V_per_m2": -4.0, "asymmetry": 0.74}, "C9": {"Vzz_1e21_V_per_m2": 2.82, "asymmetry": 0.12}, "C10": {"Vzz_1e21_V_per_m2": 3.32, "asymmetry": 0.04}, "C11": {"Vzz_1e21_V_per_m2": 2.77, "asymmetry": 0.32}, "C12": {"Vzz_1e21_V_per_m2": 2.86, "asymmetry": 0.16}, "C13": {"Vzz_1e21_V_per_m2": 2.32, "asymmetry": 0.84}, "C14": {"Vzz_1e21_V_per_m2": 2.82, "asymmetry": 0.28}, "C15": {"Vzz_1e21_V_per_m2": 1.2, "asymmetry": 0.92}, "C16": {"Vzz_1e21_V_per_m2": -3.25, "asymmetry": 0.53}, "C17": {"Vzz_1e21_V_per_m2": 2.41, "asymmetry": 0.25}, "C18": {"Vzz_1e21_V_per_m2": 2.57, "asymmetry": 0.26}, "C19": {"Vzz_1e21_V_per_m2": 1.4, "asymmetry": 0.89}, "C20": {"Vzz_1e21_V_per_m2": 2.93, "asymmetry": 0.86}, "C21": {"Vzz_1e21_V_per_m2": 2.36, "asymmetry": 0.12}, "C22": {"Vzz_1e21_V_per_m2": 1.45, "asymmetry": 0.89}, "C23": {"Vzz_1e21_V_per_m2": 2.54, "asymmetry": 0.18}, "C24": {"Vzz_1e21_V_per_m2": 2.59, "asymmetry": 0.21}, "C25": {"Vzz_1e21_V_per_m2": 2.85, "asymmetry": 0.17}, "C26": {"Vzz_1e21_V_per_m2": 1.42, "asymmetry": 0.69}, "C27": {"Vzz_1e21_V_per_m2": 3.18, "asymmetry": 0.05}, "C28": {"Vzz_1e21_V_per_m2": 2.15, "asymmetry": 0.96}, "C29": {"Vzz_1e21_V_per_m2": 2.94, "asymmetry": 0.87}, "C30": {"Vzz_1e21_V_per_m2": 3.08, "asymmetry": 0.11}, "C31": {"Vzz_1e21_V_per_m2": 2.76, "asymmetry": 0.19}, "C32": {"Vzz_1e21_V_per_m2": 2.41, "asymmetry": 0.23}, "C33": {"Vzz_1e21_V_per_m2": -3.34, "asymmetry": 0.61}, "C34": {"Vzz_1e21_V_per_m2": 3.01, "asymmetry": 0.12}, "C35": {"Vzz_1e21_V_per_m2": 2.64, "asymmetry": 0.33}, "C36": {"Vzz_1e21_V_per_m2": -4.02, "asymmetry": 0.75}, "H1": {"Vzz_1e21_V_per_m2": 2.59, "asymmetry": 0.04, "isotope": "2H", "quadrupole_coupling_size_MHz": 0.179, "highest_NQR_line_MHz": 0.136}, "H2": {"Vzz_1e21_V_per_m2": 2.85, "asymmetry": 0.07, "isotope": "2H", "quadrupole_coupling_size_MHz": 0.197, "highest_NQR_line_MHz": 0.151}, "H3": {"Vzz_1e21_V_per_m2": 2.88, "asymmetry": 0.05, "isotope": "2H", "quadrupole_coupling_size_MHz": 0.199, "highest_NQR_line_MHz": 0.152}, "H4": {"Vzz_1e21_V_per_m2": 2.85, "asymmetry": 0.06, "isotope": "2H", "quadrupole_coupling_size_MHz": 0.197, "highest_NQR_line_MHz": 0.151}, "H5": {"Vzz_1e21_V_per_m2": 2.89, "asymmetry": 0.07, "isotope": "2H", "quadrupole_coupling_size_MHz": 0.2, "highest_NQR_line_MHz": 0.153}, "H6": {"Vzz_1e21_V_per_m2": 2.88, "asymmetry": 0.06, "isotope": "2H", "quadrupole_coupling_size_MHz": 0.199, "highest_NQR_line_MHz": 0.152}, "H7": {"Vzz_1e21_V_per_m2": 2.6, "asymmetry": 0.03, "isotope": "2H", "quadrupole_coupling_size_MHz": 0.18, "highest_NQR_line_MHz": 0.136}, "H8": {"Vzz_1e21_V_per_m2": 2.88, "asymmetry": 0.06, "isotope": "2H", "quadrupole_coupling_size_MHz": 0.199, "highest_NQR_line_MHz": 0.152}, "H9": {"Vzz_1e21_V_per_m2": 2.87, "asymmetry": 0.06, "isotope": "2H", "quadrupole_coupling_size_MHz": 0.198, "highest_NQR_line_MHz": 0.152}, "H10": {"Vzz_1e21_V_per_m2": 2.85, "asymmetry": 0.07, "isotope": "2H", "quadrupole_coupling_size_MHz": 0.197, "highest_NQR_line_MHz": 0.151}, "H11": {"Vzz_1e21_V_per_m2": 2.88, "asymmetry": 0.07, "isotope": "2H", "quadrupole_coupling_size_MHz": 0.199, "highest_NQR_line_MHz": 0.153}, "H12": {"Vzz_1e21_V_per_m2": 2.85, "asymmetry": 0.06, "isotope": "2H", "quadrupole_coupling_size_MHz": 0.197, "highest_NQR_line_MHz": 0.151}, "H13": {"Vzz_1e21_V_per_m2": 2.84, "asymmetry": 0.08, "isotope": "2H", "quadrupole_coupling_size_MHz": 0.196, "highest_NQR_line_MHz": 0.151}, "H14": {"Vzz_1e21_V_per_m2": 2.85, "asymmetry": 0.07, "isotope": "2H", "quadrupole_coupling_size_MHz": 0.197, "highest_NQR_line_MHz": 0.151}, "H15": {"Vzz_1e21_V_per_m2": 2.65, "asymmetry": 0.03, "isotope": "2H", "quadrupole_coupling_size_MHz": 0.183, "highest_NQR_line_MHz": 0.139}, "H16": {"Vzz_1e21_V_per_m2": 2.83, "asymmetry": 0.07, "isotope": "2H", "quadrupole_coupling_size_MHz": 0.195, "highest_NQR_line_MHz": 0.15}, "H17": {"Vzz_1e21_V_per_m2": 2.64, "asymmetry": 0.03, "isotope": "2H", "quadrupole_coupling_size_MHz": 0.183, "highest_NQR_line_MHz": 0.138}, "H18": {"Vzz_1e21_V_per_m2": 2.87, "asymmetry": 0.07, "isotope": "2H", "quadrupole_coupling_size_MHz": 0.198, "highest_NQR_line_MHz": 0.152}, "H19": {"Vzz_1e21_V_per_m2": 2.89, "asymmetry": 0.06, "isotope": "2H", "quadrupole_coupling_size_MHz": 0.2, "highest_NQR_line_MHz": 0.153}, "H20": {"Vzz_1e21_V_per_m2": 2.86, "asymmetry": 0.07, "isotope": "2H", "quadrupole_coupling_size_MHz": 0.198, "highest_NQR_line_MHz": 0.152}, "H21": {"Vzz_1e21_V_per_m2": 2.86, "asymmetry": 0.08, "isotope": "2H", "quadrupole_coupling_size_MHz": 0.198, "highest_NQR_line_MHz": 0.152}, "H22": {"Vzz_1e21_V_per_m2": 2.87, "asymmetry": 0.06, "isotope": "2H", "quadrupole_coupling_size_MHz": 0.199, "highest_NQR_line_MHz": 0.152}, "H23": {"Vzz_1e21_V_per_m2": 2.84, "asymmetry": 0.07, "isotope": "2H", "quadrupole_coupling_size_MHz": 0.197, "highest_NQR_line_MHz": 0.151}, "H24": {"Vzz_1e21_V_per_m2": 2.87, "asymmetry": 0.05, "isotope": "2H", "quadrupole_coupling_size_MHz": 0.199, "highest_NQR_line_MHz": 0.152}, "O1": {"Vzz_1e21_V_per_m2": -21.6, "asymmetry": 0.62, "isotope": "17O", "quadrupole_coupling_size_MHz": 13.4, "highest_NQR_line_MHz": 3.77}, "O2": {"Vzz_1e21_V_per_m2": 17.0, "asymmetry": 0.8, "isotope": "17O", "quadrupole_coupling_size_MHz": 10.5, "highest_NQR_line_MHz": 2.88}, "O3": {"Vzz_1e21_V_per_m2": -22.5, "asymmetry": 0.5, "isotope": "17O", "quadrupole_coupling_size_MHz": 13.9, "highest_NQR_line_MHz": 3.99}, "O4": {"Vzz_1e21_V_per_m2": -22.2, "asymmetry": 0.54, "isotope": "17O", "quadrupole_coupling_size_MHz": 13.8, "highest_NQR_line_MHz": 3.92}, "O5": {"Vzz_1e21_V_per_m2": -21.9, "asymmetry": 0.6, "isotope": "17O", "quadrupole_coupling_size_MHz": 13.6, "highest_NQR_line_MHz": 3.83}, "O6": {"Vzz_1e21_V_per_m2": 16.9, "asymmetry": 0.83, "isotope": "17O", "quadrupole_coupling_size_MHz": 10.5, "highest_NQR_line_MHz": 2.85}, "N1": {"Vzz_1e21_V_per_m2": -3.4, "asymmetry": 0.14, "isotope": "14N", "quadrupole_coupling_size_MHz": 1.68, "highest_NQR_line_MHz": 1.32}, "N2": {"Vzz_1e21_V_per_m2": -3.33, "asymmetry": 0.1, "isotope": "14N", "quadrupole_coupling_size_MHz": 1.64, "highest_NQR_line_MHz": 1.27}, "Br1": {"Vzz_1e21_V_per_m2": 77.0, "asymmetry": 0.12, "Vzz_axis": "towards a neighbouring C", "isotope": "79Br", "quadrupole_coupling_size_MHz": 575, "highest_NQR_line_MHz": 288}, "Br2": {"Vzz_1e21_V_per_m2": 77.0, "asymmetry": 0.11, "Vzz_axis": "towards a neighbouring C", "isotope": "79Br", "quadrupole_coupling_size_MHz": 574, "highest_NQR_line_MHz": 288}}}, "structure": {"cell": {"a": 9.63, "b": 9.769, "c": 10.229, "alpha": 110.2, "beta": 98.4, "gamma": 116.11}, "sites": [["C", "1a", 0, 0, 0], ["C", "1a", 0.005, 0.7435, 0.8725], ["C", "1a", 0.081, 0.9234, 0.9394], ["C", "1a", 0.2443, 0.7546, 0.6206], ["C", "1a", 0.2686, 0.7049, 0.4833], ["C", "1a", 0.2745, 0.0841, 0.4517], ["C", "1a", 0.2799, 0.1783, 0.3748], ["C", "1a", 0.3577, 0.4262, 0.9324], ["C", "1a", 0.3388, 0.1667, 0.6066], ["C", "1a", 0.3467, 0.3542, 0.4532], ["C", "1a", 0.3733, 0.8915, 0.7478], ["C", "1a", 0.4104, 0.4367, 0.6082], ["C", "1a", 0.409, 0.3438, 0.6859], ["C", "1a", 0.4213, 0.792, 0.4745], ["C", "1a", 0.484, 0.4298, 0.8548], ["C", "1a", 0.5245, 0.699, 0.9917], ["C", "1a", 0.5319, -0.0136, 0.743], ["C", "1a", 0.5559, 0.9338, 0.6034], ["C", "1a", 0.6011, 0.6206, 0.9251], ["C", "1a", 0.6006, 0.8779, 0.0637], ["C", "1a", 0.6649, 0.1311, 0.8726], ["C", "1a", 0.7159, 0.0269, 0.6028], ["C", "1a", 0.7563, 0.9763, 0.0651], ["C", "1a", 0.7606, 0.7165, 0.9254], ["C", "1a", 0.7739, 0.7456, 0.5132], ["C", "1a", 0.7853, -0.0026, 0.4806], ["C", "1a", 0.7807, 0.5977, 0.4619], ["C", "1a", 0.7965, 0.8384, 0.4328], ["C", "1a", 0.8199, 0.2177, 0.8673], ["C", "1a", 0.8113, 0.5424, 0.3308], ["C", "1a", 0.8287, 0.7834, 0.3022], ["C", "1a", 0.8387, 0.8996, 0.9966], ["C", "1a", 0.8424, 0.1617, 0.7312], ["C", "1a", 0.8358, 0.6362, 0.2512], ["C", "1a", 0.8467, 0.6413, 0.8635], ["C", "1a", 0.9578, 0.1658, 0.5584], ["H", "1a", 0.0589, 0.1563, 0.5303], ["H", "1a", 0.0599, 0.1388, 0.0542], ["H", "1a", 0.0718, 0.685, 0.8289], ["H", "1a", 0.1222, 0.6841, 0.6239], ["H", "1a", 0.2054, 1.0032, 0.9456], ["H", "1a", 0.1649, 0.596, 0.3847], ["H", "1a", 0.2299, 0.3217, 0.8684], ["H", "1a", 0.2208, -0.0534, 0.3919], ["H", "1a", 0.2316, 0.1147, 0.2542], ["H", "1a", 0.3351, 0.0931, 0.6661], ["H", "1a", 0.356, 0.9303, 0.8539], ["H", "1a", 0.3517, 0.4281, 0.3938], ["H", "1a", 0.4402, 0.7528, 0.3692], ["H", "1a", 0.4637, 0.5743, 0.6681], ["H", "1a", 0.5393, 0.3636, 0.8856], ["H", "1a", 0.6426, 0.1718, 0.9761], ["H", "1a", 0.7174, -0.0079, 0.3817], ["H", "1a", 0.7492, 0.7869, 0.6154], ["H", "1a", 0.7618, 0.5257, 0.5245], ["H", "1a", 0.7876, 0.5026, 0.8103], ["H", "1a", 0.82, 0.115, 0.1226], ["H", "1a", 0.8166, 0.4272, 0.2917], ["H", "1a", 0.8482, 0.8566, 0.2403], ["H", "1a", 0.8605, 0.595, 0.1491], ["O", "1a", 0.4158, 0.2783, 0.0496], ["O", "1a", 0.3691, 0.5844, 0.98], ["O", "1a", 0.416, 0.5024, 0.191], ["O", "1a", 0.9234, 0.4003, 0.5919], ["O", "1a", 0.9581, 0.2765, 0.3889], ["O", "1a", 0.9921, 0.233, 0.7121], ["N", "1a", 0.4031, 0.4028, 0.0724], ["N", "1a", 0.9472, 0.295, 0.5103], ["Br", "1a", 0.4922, -0.0201, 0.1599], ["Br", "1a", 1.0044, 0.4054, 0.0373]], "relaxed_in": "r²SCAN+rVV10", "starting_structure": "a measured one from the Crystallography Open Database"}, "ground_state": {"method": "r²SCAN+rVV10", "program": "dft", "energy_above_hull_meV_per_atom": 352, "magnetic_order": "none"}, "notes_on_the_results": {"notes": ["By Löwdin's projections, Br1's p orbital along the axis of Vzz holds 1.18 electrons, and the two across it 1.94 each on average; Br2's p orbital along the axis of Vzz holds 1.19 electrons, and the two across it 1.94 each on average. These counts move charge from anions to cations, so they compare only between sites with like neighbours, and to about 0.03 electron. In our tests such counts followed large changes of a gradient, but not always those of about 10%.", "Where the asymmetry is near 1, Vzz's sign and axis say little.", "The remaining notes are on the crystal's structure and ground state.", "The crystal's relaxation moved far from the starting structure.", "Its volume ends 7% smaller than in the measured structure from which it began. The calculation leaves out thermal and zero-point expansion."]}, "run_times": {"this_property": ["r²SCAN+rVV10 single point with electric field gradients (70 atoms, 4×4×4 k-mesh): 78 s on 16 vCPUs (Intel Xeon).", "r²SCAN+rVV10 single point (70 atoms, 4×4×4 k-mesh): 2.2 min on 16 vCPUs (Intel Xeon).", "Together these used 56 vCPU-minutes."]}}